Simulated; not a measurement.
{"step": "Si–H → bare Si + H in a nearby bond", "site": "a dangling bond on Si, backed by three C", "place": "0.8 Å into the 4H-SiC from interface 2, 4H-SiC(11-20) under SiO₂", "stack": "SiO₂ on 4H-SiC(11-20)", "series": ["H that leaves one passivated site, to end in a nearby bond (at H164, a dangling bond on Si, backed by three C) in a stack of SiO₂ on 4H-SiC(11-20), by the charge"], "model": "The clean cell has 247 atoms and is 10.7 × 10.1 Å in the plane. It repeats 15 Å of 4H-SiC and 11 Å of amorphous SiO₂, with no vacuum. In the plane the 4H-SiC has r²SCAN's lattice constant (a = 3.078 Å). The film is one small, fully bonded network of about 2.2 g/cm³, which stands in for the glass. Interface 1 has seven Si–O, four C–Si and three C–O bonds to the film. Interface 2 has seven Si–O, five C–Si and two C–O bonds to the film. The cell is one of 48 networks that were annealed by switching bonds under a model of springs, with four H atoms on chosen sorts of site. The learned potential PET-MAD relaxed the lowest, and r²SCAN chose among eight for a low energy, a clean gap, a small field in the channel and a usual density. The cell was aged until 47 anneals and pushes with PET-MAD proposed nothing that r²SCAN put 0.01 eV lower. r²SCAN then relaxed its atoms and its period. A real interface has many local structures, and this is only one.", "method": "Plane-wave PAW DFT in our DFT code, with waves that fade out about a cutoff of 510 eV and end at 561, the one k-point (¼, ¼, ¼) and 0.01 eV of Gaussian smearing. A model of springs sketched routes for this step, with its possible partners and the sides from which they meet. A learned potential followed those, and proposed 4 routes. The meta-GGA r²SCAN took a single point at each one's top, and relaxed the ends of the lowest 3, with all atoms free in a fixed lattice. It ran a climbing-image nudged elastic band of five inner images on 1 of them. The screened hybrid HSE06 then relaxed that route's ends and band again. The values in the double range-separated hybrid HISS are single points on HSE06's structures. The values in the GGA RPBE are single points on r²SCAN's structures. The periodic images of each stage's fitted dipole are removed by this study's own model of layered dielectrics. Every functional's start, top and end were solved with a search for lower electronic states. This is one step at one site of one model, and another mechanism can be lower. The energies have no vibrations, tunnelling or temperature.", "known_errors": "Against 10 measured activation energies of H₂'s reaction with dangling bonds and of the H's loss, with zero-point terms, HSE06 was 0.35 eV off on average (16% of their size). That missed our marks, but beat predicting no change between like cases. The others' mean misses were: HISS 0.36 eV (17%), r²SCAN 0.39 eV (18%). At the Si and Ge of a channel, its barriers counted from H₂ in the gas were on average 0.33 eV too low (21%), and its energies to free an H atom 0.48 eV too high (18%). Some of the measured barriers count from H₂ dissolved in the oxide, which could move that first error by 0.1 eV (6%) either way. Those are all in Si, SiGe, SiC or SiO₂, and no other material's, passivant's or step's energy was checked. In 162 cases drawn at random, a wider search from another seed found a top over 0.1 eV lower in r²SCAN for 11, by up to 1.05 eV (65% of its barrier). In 124 cases, VASP's r²SCAN barrier on the same structures differed by 0.01 eV on average (0.9%).", "notes": ["In HSE06 and r²SCAN H248 ends on C16 alone, and not midway in a bond.", "In HSE06 and r²SCAN the program warned that an end may lie above its minimum, which would make the barrier from it too low.", "In HSE06 and r²SCAN the top still has the end's bonds unstretched. They change between other images, where a top of their own wasn't climbed, and could be higher.", "In HSE06 the path passes a well of at least 0.79 eV, so it is more than one step, and only one of its tops was climbed.", "In HSE06 the path dips at least 0.79 eV under its end on that side of the top, so the barrier from that dip is higher.", "In r²SCAN the path passes a well of at least 0.75 eV, so it is more than one step, and only one of its tops was climbed.", "In r²SCAN the path dips at least 0.75 eV under its end on that side of the top, so the barrier from that dip is higher."], "conventions": "The reaction energy is the end's less the start's. Each is this route's own local minimum, with the reactants or the products side by side, and their lowest form can lie well under it. Atoms keep their numbers in the clean stack, but for added ones and the site's own H, which follow those, and z runs across the layers. Each near atom is given in one periodic image, so a bond may cross the cell's edge. An IAO charge is an atom's charge in our DFT code's intrinsic atomic orbitals.", "bonds_in_HSE06": {"broken": ["Si9–H248"], "formed": ["C16–H248"]}, "barrier_eV": {"HSE06": 4.17, "HISS": 4.44, "r²SCAN": 4.21, "RPBE": 3.93}, "reverse_barrier_eV": {"HSE06": 1.32, "HISS": 1.35, "r²SCAN": 1.31, "RPBE": 1.28}, "reaction_energy_eV": {"HSE06": 2.85, "HISS": 3.09, "r²SCAN": 2.9, "RPBE": 2.65}, "agreement_of_the_functionals": {"spread_of_the_barrier": "0.51 eV, or 12% of HSE06's barrier", "all_give_the_reaction_energy_one_sign": true}, "paths": {"HSE06": {"distance_along_it_angstrom": [0.0, 1.05, 2.21, 3.26, 4.84, 6.12, 7.74], "uncorrected_energy_eV": [0.0, 1.64, 3.4, 4.17, 2.8, 2.06, 2.85], "lengths_angstrom": {"Si9–H248": [1.46, 1.42, 1.67, 2.19, 2.71, 2.44, 3.35], "Si15–C16": [1.91, 1.93, 1.92, 2.34, 1.88, 1.85, 1.92], "Si15–H248": [3.48, 2.56, 2.08, 1.7, 2.2, 2.31, 2.26], "C16–H248": [2.71, 1.97, 1.14, 1.11, 1.11, 1.09, 1.12]}}, "r²SCAN": {"distance_along_it_angstrom": [0.0, 1.12, 2.13, 3.19, 4.35, 5.64, 6.85], "uncorrected_energy_eV": [0.0, 2.01, 3.4, 4.21, 3.37, 2.15, 2.9], "lengths_angstrom": {"Si9–H248": [1.46, 1.42, 1.64, 2.17, 2.83, 2.48, 3.31], "Si15–C16": [1.91, 1.92, 1.92, 2.39, 2.0, 1.85, 1.92], "Si15–H248": [3.47, 2.51, 2.11, 1.69, 1.92, 2.29, 2.27], "C16–H248": [2.71, 1.91, 1.16, 1.11, 1.11, 1.09, 1.12]}}}, "hydrogen's_vibrations_in_r²SCAN": {"moving_atoms_with_all_others_held": ["H248"], "harmonic_modes_per_cm": {"start": [824, 881, 2328], "top": ["357i", 1251, 2757], "end": [791, 970, 2573]}, "zero_point_energy_to_add_eV": {"barrier": {"H": -0.002, "D": -0.001}, "reverse_barrier": {"H": -0.02, "D": -0.014}, "reaction_energy": {"H": 0.019, "D": 0.013}}}, "rates": {"about": "Estimates as (kT/h) exp(−barrier/kT), with any zero-point term above, and with no entropy or tunnelling. They are for atoms that already lie as at that end, so the supply of a reactant isn't in them. A barrier under 0.15 eV has none, nor has a path with no top between its ends, or an end that is held or that lies over a dip. The isotope ratio is from the harmonic partition functions of the modes above. An error of 0.1 eV is a factor of 18 at 125 °C, and of 6 at 400 °C.", "forward at 125 °C": {"log10_per_second": {"HSE06": -39.8, "HISS": -43.3, "r²SCAN": -40.3, "RPBE": -36.8}, "spread_in_decades": 6.5, "rate_over_that_with_D_for_every_moving_H": 1.1}, "forward at 400 °C": {"log10_per_second": {"HSE06": -18.1, "HISS": -20.1, "r²SCAN": -18.4, "RPBE": -16.3}, "spread_in_decades": 3.8, "rate_over_that_with_D_for_every_moving_H": 1.2}}, "electrons_in_HSE06": {"gap of 4H-SiC, eV": 3.13, "start": {"iao_charges": {"H248": -0.12, "Si9": 0.91, "Si15": 1.26, "C16": -1.06}}, "top": {"iao_charges": {"H248": 0.18, "Si9": 0.33, "Si15": 1.32, "C16": -0.91}, "localised orbitals over the valence edge of 4H-SiC": [{"eV": 1.75, "spin": "both", "filling": 1.0, "largest_shares": {"Si9": 0.48, "C28": 0.07}}]}, "end": {"iao_charges": {"H248": 0.24, "Si9": 0.41, "Si15": 1.27, "C16": -1.02}, "localised orbitals over the valence edge of 4H-SiC": [{"eV": 1.19, "spin": "both", "filling": 1.0, "largest_shares": {"Si9": 0.48, "C28": 0.08}}]}}, "ends_in_HSE06": {"start": [{"atom": "H248", "bonds_angstrom": {"Si9": 1.464}}, {"atom": "Si9", "bonds_angstrom": {"H248": 1.464, "C28": 1.854, "C10": 1.87, "C16": 1.891}, "bond_angles_degrees": [106.3, 107.2, 108.7, 108.9, 110.6, 114.9]}, {"atom": "Si15", "bonds_angstrom": {"O235": 1.634, "C32": 1.867, "C14": 1.87, "C16": 1.914}, "bond_angles_degrees": [94.5, 108.8, 110.3, 113.3, 113.4, 114.7]}, {"atom": "C16", "bonds_angstrom": {"Si9": 1.891, "Si15": 1.914, "Si29": 1.948, "Si166": 1.993}, "bond_angles_degrees": [94.0, 103.2, 103.5, 108.4, 112.9, 132.1]}], "end": [{"atom": "H248", "bonds_angstrom": {"C16": 1.123}}, {"atom": "Si9", "bonds_angstrom": {"C28": 1.921, "C10": 1.933, "C16": 2.282}, "bond_angles_degrees": [99.3, 103.0, 104.1]}, {"atom": "Si15", "bonds_angstrom": {"O235": 1.631, "C14": 1.856, "C32": 1.858, "C16": 1.917}, "bond_angles_degrees": [95.1, 109.1, 110.1, 111.4, 112.4, 117.4]}, {"atom": "C16", "bonds_angstrom": {"H248": 1.123, "Si15": 1.917, "Si29": 1.966, "Si166": 2.069, "Si9": 2.282}}]}, "near_atoms_in_HSE06_angstrom": {"start": {"H248": [-2.1, 0.94, -0.36], "C16": [0.45, 0.76, 0.56], "Si15": [0.46, -1.14, 0.75], "Si166": [0.54, 1.36, -1.34], "O208": [-0.02, 0.08, -2.15], "Si9": [-1.32, 1.37, 0.8], "O214": [-1.62, -1.55, -0.71], "O235": [1.04, -1.92, -0.57], "C14": [-1.24, -1.91, 0.64], "Si29": [1.37, 1.38, 2.17], "C28": [-2.19, 0.68, 2.29], "C32": [1.36, -1.77, 2.26], "O200": [-0.51, 2.61, -1.65], "Si27": [-2.21, -1.21, 2.19], "O247": [3.32, 0.5, -0.47], "O193": [1.93, 1.83, -2.04], "C10": [-1.32, 3.24, 0.86], "Si175": [2.19, -3.05, -0.69], "C20": [3.13, 0.7, 2.29], "Si180": [-0.34, 3.84, -0.58], "Si186": [3.41, 1.19, -1.93], "Si41": [-1.3, 1.33, 3.81], "O224": [-3.57, 0.97, -2.07], "Si1": [4.03, 1.28, 0.8], "Si21": [-3.96, 1.31, 2.21], "Si165": [-4.47, 1.72, -0.98], "C8": [-4.83, 0.72, 0.61], "Si3": [-3.08, 3.83, 0.76], "O222": [-3.79, 3.14, -0.56]}, "top, those over 0.1 Å from the start": {"H248": [0.0, 0.0, 0.0], "C16": [0.4, 0.92, 0.49], "Si15": [0.49, -1.4, 0.84], "Si166": [0.55, 1.51, -1.42], "Si9": [-1.56, 1.4, 0.61], "O200": [-0.51, 2.74, -1.74], "O193": [1.98, 1.92, -2.08]}, "end, those over 0.1 Å from the start": {"H248": [1.69, 0.6, 0.14], "C16": [0.64, 0.7, 0.52], "Si166": [0.42, 1.38, -1.42], "Si9": [-1.55, 1.34, 0.56], "O200": [-0.53, 2.69, -1.72]}}, "run_times": ["r²SCAN relaxation in our DFT code (247 atoms): 31 s on 16 vCPUs (AMD EPYC).", "r²SCAN single point with a search for lower states in our DFT code, 3 runs (247 atoms): 78 to 460 s each on 16 vCPUs (AMD EPYC, Intel Xeon).", "sketches of the reaction's routes from a model of springs: 5 s on 2 vCPUs (AMD EPYC).", "searches for saddles and their ends with a learned potential, and not DFT (247 atoms): 41 s on one shared H100.", "r²SCAN single point in our DFT code, 4 runs (247 atoms): 27 to 55 s each on 16 vCPUs (AMD EPYC, Intel Xeon).", "r²SCAN relaxation of a reaction's end in our DFT code, 6 runs (247 atoms): 49 to 141 s each on 16 vCPUs (AMD EPYC, Intel Xeon).", "r²SCAN elastic band in our DFT code (247 atoms): 57 s on one H100.", "r²SCAN relaxation of a reaction's end in our DFT code, 2 runs (247 atoms): 8 to 18 s each on one H100.", "r²SCAN single point with a search for lower states in our DFT code (247 atoms): 15 s on one H100.", "HSE06 relaxation in our DFT code (247 atoms): 183 s on 16 vCPUs (AMD EPYC).", "HSE06 single point with a search for lower states in our DFT code (247 atoms): 29 s on one H200.", "HSE06 relaxation of a reaction's end in our DFT code (247 atoms): 215 s on 16 vCPUs (Intel Xeon).", "HSE06 relaxation of a reaction's end in our DFT code (247 atoms): 26 s on one H100.", "HSE06 elastic band in our DFT code (247 atoms): 101 s on one H100.", "HSE06 single point with a search for lower states in our DFT code, 3 runs (247 atoms): 25 to 28 s each on one H100.", "HISS single point with a search for lower states in our DFT code, 3 runs (247 atoms): 44 to 46 s each on one H100.", "HISS single point with a search for lower states in our DFT code (247 atoms): 47 s on one H200.", "RPBE single point with a search for lower states in our DFT code, 2 runs (247 atoms): 9 to 13 s each on one H100.", "RPBE single point with a search for lower states in our DFT code, 2 runs (247 atoms): 61 to 75 s each on 16 vCPUs (AMD EPYC, Intel Xeon).", "r²SCAN displacements of hydrogen in our DFT code, 3 runs (247 atoms): 203 to 246 s each on 16 vCPUs (Intel Xeon)."]}